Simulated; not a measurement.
{"formula": "CaH2P2O7", "space_group": "C2/c", "property": "point defect", "of": {"defect": "interstitial Ca"}, "method": {"name": "HSE06 supercell at one k-point, with the atoms held where r²SCAN left them after a search in PBEsol, and corrected for its size", "program": "VASP 6.6.1, with our DFT code for the band gap and the permittivities, and pydefect 0.10.1 for the correction"}, "notes": ["Charges from +2 to 0 were calculated, in a supercell of 96 atoms whose images lie 10.9 Å apart. There, at one mean-value k-point, away from Γ, VASP relaxed eight defect structures with PBEsol, and then, with r²SCAN, the best at each charge that the defect held. A relaxation stops, often at its first step in the second functional, once it is predicted to gain under 4 meV more in the first or 8 meV in the second, and that gain is counted. One that runs out of steps may have up to 50 meV left. The size correction (after Kumagai and Oba) uses a static permittivity of 5.0 to 7.0 by axis.", "Only its likeliest places were calculated, so a lower one may have been missed. Only the nearest neighbours are listed, so longer bonds may be left out.", "The remaining notes are on the crystal's structure and ground state.", "The gap in r²SCAN is typically 20 to 30% too narrow, by our tests."], "caution": "Some of these results are doubtful; see the notes after them.", "structure": {"cell": {"a": 7.355, "b": 8.094, "c": 9.81, "beta": 100.97}, "sites": [["Ca", "4a", 0, 0, 0], ["H", "8f", 0.2138, 0.293, 0.1509], ["P", "8f", 0.1643, 0.3849, 0.6907], ["O", "4e", 0, 0.5252, 0.25], ["O", "8f", 0.0918, 0.24, 0.6049], ["O", "8f", 0.1949, 0.1728, 0.174], ["O", "8f", 0.2433, 0.0206, 0.8755]], "relaxed_in": "r²SCAN", "starting_structure": "a calculated one from the Materials Project"}, "values": {"host_band_gap_eV": 7.7, "stable_charges": [2, 0], "further_charges_may_be_stable": true, "transition_levels": [{"charges": "+2/0", "above_valence_band_eV": 4.96, "below_conduction_band_eV": 2.74}]}, "ground_state": {"method": "r²SCAN", "program": "our DFT code", "energy_above_hull_meV_per_atom": 0, "magnetic_order": "none"}, "notes_on_the_results": {"notes": ["VASP then ran HSE06 on three of the defect's structures and on the perfect cell, with the atoms held. Those are the states that were stable in r²SCAN or might become so, and the hybrid hasn't tested any other charge. The valence-band top is the perfect cell's highest level, moved by r²SCAN's step from its k-point to the true top, and the gap of 7.7 eV is HSE06's by our DFT code.", "As the Fermi level rises through the gap, the defect's charge goes from +2 to 0. (+2/0) lies 4.96 eV above the valence-band top and 2.74 eV below the conduction-band bottom. It takes more than one electron at once (negative U), and there the charge +1 lies 1.69 eV higher. No negative state was found to be stable in the gap.", "Counting from the valence-band top, the study from r²SCAN's energies, in the same gap, has (+2/0) at 4.85 eV.", "At a charge of +2, it has 6 O at 2.27 to 2.54 Å, and one H atom has moved 1.4 Å away from it. At a charge of 0, it has 5 O at 2.18 to 2.49 Å and 2 H at 2.25 to 2.59 Å, and one H atom has moved 1.7 Å away from it.", "No run was made at a negative charge, since the search stops where PBEsol shows no level of the defect's own for more electrons, so such a state isn't ruled out.", "HSE06 often makes so wide a gap too narrow, by a few tenths of an eV or, in the widest, by over 2 eV, so levels may lie further from one edge or both than is given, and one just inside the true gap may be missed."], "on_the_method": {"known_error": "This sort of defect wasn't checked systematically, but donors' levels deeper than 0.1 eV were 0.3 eV from measured ones on average, and anion vacancies' 0.5 eV."}}, "run_times": {"this_property": ["Our DFT code, r²SCAN single point (24 atoms, 30 k-points): 14 s on 4 vCPUs (AMD EPYC).", "Our DFT code, HSE06 single point with band energies (24 atoms, 18 k-points, bands at 1 k-point): 42 s on 16 vCPUs (AMD EPYC).", "Our DFT code, r²SCAN single point with band energies (24 atoms, 75 k-points, bands at 4 k-points): 4 s on 16 vCPUs (AMD EPYC).", "Our DFT code, r²SCAN DFPT Γ-point phonons, permittivity and Born charges with their ground state (24 atoms, 30 k-points, further k-points of its own for the field's response): 35 s on 16 vCPUs (AMD EPYC).", "pydefect, finite-size charge corrections, 10 runs: 2 to 3 s each on 4 vCPUs (AMD EPYC), summing to 24 s.", "Its runs, timed or not, include those on the perfect crystal, and the semilocal search for the defect's structures."]}}